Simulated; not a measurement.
{"formula": "FeHf2F11", "space_group": "Ibam", "property": "refractive index and optical absorption", "method": {"name": "r²SCAN+U by independent particles, moved to HSE06's gap, without excitons, local fields, phonons or spin–orbit coupling", "program": "dft", "known_error": "We have no test on magnets, and in our tests on 54 other crystals with direct gaps over 1.2 eV, it missed the refractive index measured below the gap by 3% on average."}, "notes": ["In a magnet one shift for all transitions is crude, and those within an ion's own shell, which colour many such crystals, are missing.", "The onsets share the error of HSE06's gap. In our tests on 44 magnetic insulators of 3d metals, HSE06 missed the measured gap, mostly an edge of absorption, by 0.7 eV on average, and was usually too wide.", "The remaining notes are on the crystal's structure and ground state.", "In our tests on five chlorides and bromides, the gap in r²SCAN with a U was up to 1.5 eV too narrow. We have tested no fluoride, whose gap may be several eV too narrow.", "r²SCAN+U can choose the wrong magnetic order, or give one to a crystal that really has none."], "values": {"refractive_index_at_long_wavelengths": 1.55, "electronic_permittivity": 2.39, "refractive_index_at_589_nm": 1.56, "refractive_index_at_589_nm_by_polarisation": {"along a": 1.54, "along b": 1.57, "along c": 1.57}, "birefringence_at_long_wavelengths": 0.03, "birefringence_at_589_nm": 0.033, "abbe_number": 54, "onset_of_direct_absorption_at_1_per_μm_eV": 5.1, "onset_above_band_gap_eV": 0.03, "onset_of_direct_absorption_at_10_per_μm_eV": 5.86, "direct_absorption_at_589_nm_per_μm": 0, "efficiency_of_an_ideal_solar_cell_0.5_μm_thick_by_direct_absorption_percent": 0.0}, "structure": {"cell": {"a": 7.748, "b": 9.57, "c": 10.095}, "sites": [["Fe", "4a", 0, 0, 0.25], ["Hf", "8j", 0.1265, 0.3112, 0], ["F", "4d", 0.5, 0, 0], ["F", "8j", 0.1375, 0.715, 0], ["F", "16k", 0.0805, 0.1395, 0.131], ["F", "16k", 0.2372, 0.4013, 0.152]], "relaxed_in": "r²SCAN+U (U = 2.5 eV on Fe)", "starting_structure": "a calculated one from the Alexandria database"}, "ground_state": {"method": "r²SCAN+U", "program": "dft", "energy_above_hull_meV_per_atom": 102, "magnetic_order": "antiferromagnetic"}, "notes_on_the_results": {"notes": ["Every transition is moved up by 1.51 eV, which makes the least direct gap 5.07 eV, as in HSE06. That is also its band gap.", "The transition across r²SCAN+U's least direct gap is weak: its Kane energy 2|p|²/m is 0.01 eV, as a mean over polarisations (0.00 along a, 0.04 along b and 0.00 along c). No transition at that point up to 3.0 eV higher has a mean Kane energy of 1 eV.", "Some polarisation reaches 1 per μm at 5.07 eV, and at 5.21 eV all of them do, a spread of 0.14 eV. By axis, it is first reached at 5.21 eV along a, 5.07 eV along b and 5.11 eV along c. In between, the strongest absorption falls back to 1.9 per μm, at 5.13 eV.", "Up to 12 eV, the mean ε₂, smoothed by 0.1 eV, has peaks of 1.2 at 6.2 eV, 0.47 at 7.8 eV and 2.0 at 10.3 eV."]}, "run_times": {"this_property": ["HSE06 single point with band energies (56 atoms, 8 k-points, bands at 6 k-points, spin-polarised): 2.6 min on 32 vCPUs (Intel Xeon).", "r²SCAN+U single point with independent-particle optics (56 atoms, 48 k-points, 12-point k-mesh for the optics, 512 bands, k·p interpolation between the k-points, spin-polarised): 8.5 min on 16 vCPUs (Intel Xeon).", "r²SCAN+U single point with independent-particle optics (56 atoms, 48 k-points, 1 k-point for the optics, 154 empty bands, spin-polarised): 3.2 min on 16 vCPUs (AMD EPYC).", "Together these used 4.5 vCPU-hours."]}}